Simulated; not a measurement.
{"formula": "AuSnPSe3", "space_group": "P-1", "property": "band gap under pressure", "method": {"name": "r²SCAN+rVV10, from cells of slightly less and more volume with the shape and atoms relaxed, at 0 K", "program": "dft", "known_error": "In our tests of r²SCAN on nine mostly stiff crystals without moments, the gap's dE/d ln V was on average 1.0 eV from the measured one and its dE/dP 7 meV per GPa, though a soft crystal's error per GPa can be many times that."}, "notes": ["Its molecules, chains or layers are only weakly bound to one another, so the modulus, and any slope per GPa, is rough.", "The slopes leave out spin–orbit coupling, which can change them."], "caution": "The crystal's structure or ground state is in some doubt; see the notes after the results.", "structure": {"cell": {"a": 6.771, "b": 6.832, "c": 8.437, "alpha": 69.28, "beta": 89.81, "gamma": 63.37}, "sites": [["Au", "2i", 0.1391, 0.313, 0.4333], ["Sn", "2i", 0.3002, 0.5968, 0.6903], ["P", "2i", 0.1244, 0.8976, 0.1644], ["Se", "2i", 0.2019, 0.0369, 0.7357], ["Se", "2i", 0.2524, 0.5195, 0.1696], ["Se", "2i", 0.3754, 0.8347, 0.3809]], "relaxed_in": "r²SCAN+rVV10", "starting_structure": "a calculated one from the Alexandria database"}, "values": {"gap_slope_with_pressure_meV_per_GPa": -182, "gap_slope_with_log_volume_eV": 3.16, "least_direct_gap_slope_with_log_volume_eV": 2.07, "hydrostatic_bulk_modulus_GPa": 17.4}, "ground_state": {"method": "r²SCAN+rVV10", "program": "dft", "energy_above_hull_meV_per_atom": 133, "band_gap_eV": 0.74, "band_gap_with_spin_orbit_eV": 0.7, "magnetic_order": "none"}, "notes_on_the_results": {"notes": ["With 2% less and more volume (steps of 0.02 in ln V), and the shape and atoms relaxed, the pressure changes by +0.38 and −0.32 GPa, which is a bulk modulus of 17.4 GPa. Each 1% of volume changes a by 0.23%, b by 0.55% and c by 0.52%, and the angles too.", "The r²SCAN+rVV10 gap changes by −63 meV when squeezed and by +63 meV when stretched, so dE/d ln V is 3.16 eV and dE/dP is −181.6 meV per GPa.", "The least direct gap changes by −41 meV when squeezed and by +42 meV when stretched, so its dE/d ln V is 2.07 eV and its dE/dP is −118.5 meV per GPa.", "The remaining notes are on the crystal's structure and ground state.", "At its size, the gap in r²SCAN+rVV10 is typically 20 to 40% too narrow, by our tests, and can be under half the real one."]}, "run_times": {"this_property": ["r²SCAN+rVV10 relaxation in a fixed cell, 11 runs (12 atoms, 140 k-points): from 24 s (3 steps) to 65 s (5 steps) on 16 vCPUs, summing to 8.4 min.", "r²SCAN+rVV10 single point with band energies, 3 runs (12 atoms, 80 k-points, bands at 78 k-points): 14 to 16 s each on 16 vCPUs, summing to 44 s.", "Together these used 2.4 vCPU-hours."]}}